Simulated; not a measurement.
{"formula": "YRhZn", "space_group": "Cmcm", "property": "Bader charges", "method": {"name": "r²SCAN, with Bader's analysis of the density", "program": "our DFT code", "known_error": "In our tests on over 100 crystals, our DFT code's and VASP's mean charges of an element differed by 0.01 e in the median, and by about 0.3 e at most, in perchlorates, where our DFT code's match a calculation with all the electrons."}, "notes": ["A Bader charge is not an oxidation state: in a salt it's usually smaller, and in an alloy it also counts how the atoms share the space.", "Our own script averages the atoms' charges, and gives any maximum of the density on a bond between two like atoms of a non-metal or metalloid to those atoms.", "Electrons between the atoms, as in an electride, count as an atom's unless the density has a maximum there."], "caution": "The crystal's structure or ground state is in some doubt; see the notes after the results.", "values": {"mean_charges_e": {"Y": 1.62, "Rh": -1.51, "Zn": -0.11}, "mean_basin_volumes_Å3": {"Y": 15.7, "Rh": 24.4, "Zn": 16.2}}, "structure": {"cell": {"a": 4.119, "b": 9.812, "c": 5.568}, "sites": [["Y", "4c", 0, 0.2912, 0.25], ["Rh", "4c", 0, 0.5848, 0.25], ["Zn", "4a", 0, 0, 0]], "relaxed_in": "r²SCAN", "starting_structure": "a calculated one from the Alexandria database"}, "ground_state": {"method": "r²SCAN", "program": "our DFT code", "energy_above_hull_meV_per_atom": 16, "magnetic_order": "none"}, "notes_on_the_results": {"notes": ["The remaining notes are on the crystal's structure and ground state.", "The crystal lies 16 meV per atom above another structure of this formula, one from the Materials Project in space group Pnma."]}, "run_times": {"this_property": ["Our DFT code, r²SCAN single point with Bader charges (6 atoms, 750 k-points): 29 s on 4 vCPUs (AMD EPYC)."]}}